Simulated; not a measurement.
{"formula": "Sb2S3", "space_group": "Pnma", "property": "point defect", "of": {"defect": "F on S's site", "site": ["S", "4c", 0.376, 0.25, 0.5608]}, "method": {"name": "DD-RSH-CAM supercell at one k-point, with the atoms relaxed from where r²SCAN+rVV10 left them after a search in PBEsol, and corrected for its size, with r²SCAN+rVV10's changes of energy in a larger supercell of 120 atoms", "program": "VASP 6.6.1, with our DFT code for the band gap and the permittivities, and pydefect 0.10.1 for the correction", "known_error": "Seventeen donors' levels were 0.19 eV from measured ones on average, but the six deeper than 0.1 eV were 0.4 off and the worst 1.7; those tests had no larger supercell and no relaxation in the hybrid."}, "notes": ["Charges from +1 to −1 were calculated, in a supercell of 60 atoms whose images lie 11.2 Å apart. There, at one mean-value k-point, away from Γ, VASP relaxed 29 defect structures with PBEsol, and then, with r²SCAN+rVV10, the best at each charge that the defect held. A relaxation stops, often at its first step in the second functional, once it is predicted to gain under 4 meV more in the first or 8 meV in the second, and that gain is counted. One that runs out of steps may have up to 50 meV left. The size correction (after Kumagai and Oba) uses a static permittivity of 11 to 123 by axis. Each of three sites of S had its own search through the charges. The numbers here are for the site S3, on which the defect costs least in r²SCAN+rVV10, to within 0.05 eV, at a charge of −1.", "Only the nearest neighbours are listed, so longer bonds may be left out. An element's sites are numbered in the order in which the structure lists them.", "The remaining notes are on the crystal's structure and ground state.", "The gap in r²SCAN+rVV10 is typically 20 to 30% too narrow, by our tests."], "caution": "The crystal's structure or ground state is in some doubt; see the notes after the results.", "structure": {"cell": {"a": 11.479, "b": 3.842, "c": 11.215}, "sites": [["Sb", "4c", 0.0289, 0.25, 0.1732], ["Sb", "4c", 0.3526, 0.25, 0.965], ["S", "4c", 0.0496, 0.25, 0.6223], ["S", "4c", 0.2045, 0.25, 0.3091], ["S", "4c", 0.376, 0.25, 0.5608]], "relaxed_in": "r²SCAN+rVV10", "starting_structure": "a calculated one from the Materials Project"}, "values": {"host_band_gap_eV": 1.76}, "ground_state": {"method": "r²SCAN+rVV10", "program": "our DFT code", "energy_above_hull_meV_per_atom": 0, "magnetic_order": "none"}, "notes_on_the_results": {"notes": ["VASP then relaxed the perfect cell and three of the defect's structures in DD-RSH-CAM, on the same lattice but without dispersion forces. The perfect cell's atoms moved by up to 0.06 Å, which gained 0.57 eV, and the defect's structures were given the same moves beforehand. The valence-band top is the perfect cell's highest level, moved by r²SCAN's step from its k-point to the true top. The gap of 1.76 eV is DD-RSH-CAM's by our DFT code on r²SCAN's structure, less the 0.04 eV by which relaxing narrowed it at the cell's k-point. These values leave out spin–orbit coupling, which narrows the ground state's gap by 0.05 eV. DD-RSH-CAM's share of exact exchange falls from 100% at short range to 9% at long range, which is the inverse of the crystal's electronic permittivity, and is half way between at 0.4 Å.", "With r²SCAN+rVV10, VASP also relaxed the states that are stable or nearly so in a larger supercell, of 120 atoms whose images lie 16.0 Å apart, and corrected them likewise. That changed their energies by −0.16 eV at +1, −0.03 eV at 0 and −0.01 eV at −1. DD-RSH-CAM wasn't run in that cell, and its energies at those charges are given the same changes.", "As the Fermi level rises through the gap, the defect's charge goes from +1 to −1. (+1/−1) lies 1.51 eV above the valence-band top and 0.25 eV below the conduction-band bottom. It takes more than one electron at once (negative U), and there the charge 0 lies 0.20 eV higher.", "Counting from the valence-band top, the study from r²SCAN+rVV10's energies, in HSE06's gap of 1.8 eV, has (+1/−1) at 1.33 eV. That puts (+1/−1) 0.49 eV below HSE06's conduction-band bottom.", "At a charge of +1, it has 1 Sb at 1.95 Å, where S had 2 Sb at 2.51 Å, and lies 0.6 Å off the site. At a charge of −1, it has 1 Sb at 1.96 Å, where S had 2 Sb at 2.51 Å, and lies 1.1 Å off the site, and one Sb atom has moved 0.9 Å towards the defect's site.", "The defect's own relaxation in DD-RSH-CAM gained 0.43 eV at +1, 0.04 eV at 0 and 0.15 eV at −1.", "The following capture's numbers are only for information, and aren't settled, since one of its two states isn't counted as stable. At a charge of −1 the defect can capture a hole from the valence-band top, which frees 1.31 eV. The atoms then move, by 13.2 amu^½ Å in mass-weighted distance, and give 0.95 eV to phonons, so the emission peaks at 0.36 eV. Of that relaxation, 0.12 eV is the correction for the cell's size, mostly for the ions' polarisation beyond it. The motion and its forces are only those within the cell. By the forces that set off that motion, the phonons' mean energy is 11 meV, and so the Huang–Rhys factor is 86. That makes the band 0.24 eV wide at half its height in the cold, and 0.52 eV at 300 K. The two states' parabolas cross 0.03 eV up, which is the classical barrier to capture without light. Any error in DD-RSH-CAM's gap passes into these energies. This capture is at the level (0/−1), 1.31 eV above the valence-band top and 0.45 eV below the conduction-band bottom. That isn't among the levels above, since the state at a charge of 0 misses being stable by 0.20 eV where it comes nearest. In that state, with one unpaired electron and 66% of the atoms' spin on one Sb, it has 1 Sb at 1.95 Å, where S had 2 Sb at 2.51 Å, and lies 0.9 Å off the site.", "The levels on the other sites are only for information, and are from r²SCAN+rVV10's energies in the first supercell, counted from HSE06's valence-band top. On S2 it costs 0.14 eV less in mid-gap, and has (+1/−1) at 1.55 eV. On S1 it costs 0.18 eV less in mid-gap, and has (+1/−1) at 1.39 eV.", "The remaining notes are on the crystal's structure and ground state.", "The crystal's relaxation began in space group Pmn2_1 with 20 atoms in the primitive cell, and ended within 0.03 Å of the higher symmetry of space group Pnma.", "Only estimates put some other structures of this formula higher, so one may still be lower. They rest partly on a stored DFT result in ABINIT's r²SCAN, shifted by a fit to the scale of our DFT code's r²SCAN+rVV10, and partly on a structure that a learned potential relaxed, and DFT didn't."]}, "run_times": {"this_property": ["Our DFT code, r²SCAN DFPT permittivity and Born charges with their ground state (20 atoms, 32 k-points, 32-point k-mesh for the density and further k-points of its own for the field's response): 81 s on 16 vCPUs (AMD EPYC).", "Our DFT code, RPA@r²SCAN dielectric matrix at one q-point with its ground state (20 atoms, 2 k-points, 2,063 empty bands, 150 eV screening cutoff): 2.0 min on 16 vCPUs (AMD EPYC).", "Our DFT code, DD-RSH-CAM single point (20 atoms, 32 k-points): 1.9 min on 32 vCPUs (AMD EPYC).", "Our DFT code, DD-RSH-CAM's screened stand-in single point with band energies (20 atoms, 32 k-points, bands at 1 k-point): 2.1 min on 32 vCPUs (AMD EPYC).", "Our DFT code, r²SCAN single point, 2 runs (20 atoms): 13 s (20 k-points) and 20 s (90 k-points) on 4 vCPUs (AMD EPYC).", "Our DFT code, r²SCAN single point with band energies (20 atoms, 20 k-points, bands at 59 k-points): 11 s on 16 vCPUs (AMD EPYC).", "Our DFT code, r²SCAN single point with band energies, 5 runs (20 atoms): from 13 s (20 k-points, bands at 4 k-points) to 18 s (48 k-points, bands at 4 k-points) on 4 vCPUs (AMD EPYC), summing to 80 s.", "Our DFT code, HSE06 single point with band energies (20 atoms, 32 k-points, bands at 2 k-points): 1.9 min on 32 vCPUs (AMD EPYC).", "Our DFT code, r²SCAN DFPT Γ-point phonons, permittivity and Born charges with their ground state (20 atoms, 32 k-points, 32-point k-mesh for the density and further k-points of its own for the field's response): 2.4 min on 16 vCPUs (AMD EPYC).", "Our DFT code, r²SCAN DFPT Γ-point phonons with their ground state (20 atoms, 126 k-points): 2.1 min on 16 vCPUs (AMD EPYC).", "pydefect, finite-size charge corrections, 38 runs: 2 to 4 s each on 4 vCPUs (AMD EPYC), summing to 97 s.", "Its runs, timed or not, include those on the perfect crystal, and the semilocal search for the defect's structures."]}}